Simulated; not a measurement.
{"property": "how strain changes a hop's barrier", "host": "germanium", "formula": "Ge", "defect": "Se on a site of Ge paired with a vacancy of Ge", "symbol": "Se_Ge–v_Ge", "method": "Plane-wave PAW DFT, in a supercell of 256 sites with one k-point away from Γ, Gaussian smearing of 0.01 eV and no symmetry, at 0 K and without vibrations, dispersion or spin–orbit coupling. The starts are the lowest form and the highest saddle of the lowest path for long-range travel that a search with elastic bands had found in r²SCAN, without strain and with an older build. That path keeps the vacancy within 4.8 Å of the guest. r²SCAN relaxed the atoms to 0.005 eV/Å without strain, and to 0.01 at each strain of the series. The saddle, to twice those forces, came from a minimum-mode search that tested its curvature and order once but not its ends, and was mostly followed by relaxations across that mode and our own Newton steps along it. HSE06 and PBEsol each moved the atoms again, without strain. Each method has its own lattice and elastic constants, and its cutoff's middle is 450 eV in r²SCAN, 390 eV in HSE06 and 390 eV in PBEsol. Each relaxed cell was searched for lower electronic states. A strained one starts from the unstrained structure and magnetic order, so another form may come lower under strain. Dipoles come from the stress less the perfect supercell's, averaged over the defect's own symmetry. Charged formation energies have Kumagai and Oba's correction, with r²SCAN's static permittivity and its slope in the strain. Their dipoles take the band edge's own slope, in place of the program's estimated offset. A barrier is a plain difference of energies.", "known_error": "This kind missed its check against measurements. The main methods missed five measured migration volumes, all small, by 93% of their mean size on average. Only one was in a host with a gap, germanium, where r²SCAN has the right sign but over twice the size. No saddle's anisotropy was checked. A migration volume can depend on the supercell's size, mostly in oxides and Ge. In r²SCAN a larger supercell changed 13 of 77 migration volumes by over 10% and 0.5 Å³, with a median of 19% among those. Ten of them were among the 32 in oxides, and two among the five in Ge.", "definitions": "Strain and stress are positive in tension. The conventional cell's a lies along x and its b in the plane of x and y, and tensors are listed as xx, yy, zz, yz, xz and xy. The elastic dipole is minus the formation energy's slope in the strain, with the atoms' chemical potentials fixed. The relaxation volume is that energy's slope in the pressure, where 1 Å³ is 6.24 meV/GPa. It's the crystal's change of volume at a fixed number of sites. An atom's listed neighbours are only its nearest, and may leave out bonds that are over about a tenth longer. So these volumes and the series leave out the new site that a vacancy's atom may take elsewhere, which its formation volume and enthalpy would include. A charged defect's values depend on where its electrons go, and have the Fermi level tied to the valence band's top unless they name the conduction band. Where a strain splits either edge, dipoles and slopes take its mean. Germanium's gap and conduction edge are taken at L, as in the real crystal, though a method can put Γ lower. The barrier is the saddle's energy over the lowest form's, which needn't lie beside it, and leaves out the defect's formation. The migration dipole is the saddle's less the mean over the lowest form's orientations, and a positive migration volume means that pressure raises the barrier. Under biaxial strain the crystal is a film on the named plane with a free face, and under uniaxial stress a bar along the named direction with free sides, both by linear elasticity. Slopes are for the printed orientation under each equivalent plane or direction. The series takes at each sign the one that lowers the energy most, as if the defect could turn, and does so for the form and the saddle separately, so it gives the easiest copy of this hop, which needn't be enough for long-range travel. The barrier's slopes hold only while a strain splits the lowest form's orientations by less than kT.", "notes": ["In this host relaxation volumes, and the slopes that follow from them, depend on the supercell's size. In r²SCAN a larger supercell changed 9 of 13 tested states' relaxation volumes in this host by 12 to 36%.", "This charge needn't be the stable one at a given Fermi level."], "host_crystal": {"space_group": "Fd-3m", "a_b_c_Å": {"r²SCAN": [5.676, 5.676, 5.676], "HSE06": [5.686, 5.686, 5.686], "PBEsol": [5.676, 5.676, 5.676]}, "volume_per_atom_Å3": {"r²SCAN": 22.86, "HSE06": 22.98, "PBEsol": 22.85}, "bulk_modulus_GPa": {"r²SCAN": 72, "HSE06": 72, "PBEsol": 68}, "elastic_constants_in_r²SCAN_GPa": {"C11": 127, "C12": 44, "C44": 67}, "band_gap_eV": {"r²SCAN": 0.43, "HSE06": 0.74, "PBEsol": 0.09}, "gap_under_pressure_meV_per_GPa": {"r²SCAN": 46.5, "HSE06": 50.6, "PBEsol": 44.1}}, "lowest_form": {"charge": -2, "net_spin_μB": 0, "structure_in_r²SCAN": {"point_group_within_0.04_Å": "3m", "in_words": "One Se has 3 Ge at 2.53 Å, and lies on a site of Ge, which in the perfect crystal has 4 neighbours at a mean 2.46 Å. A site of Ge, which in the perfect crystal has 4 neighbours at a mean 2.46 Å, is empty, with 3 Ge at 2.00 Å and 1 Se at 2.42 Å from its middle. The host's other largest moves are Ge by 0.46 Å, Ge by 0.46 Å and Ge by 0.46 Å.", "nearest_atoms_Å": ["Se 0.70 0.70 0.70", "Ge -1.86 0.42 -1.86", "Ge 0.42 -1.87 -1.87", "Ge -1.87 -1.87 0.42", "Ge 2.18 -0.72 2.18", "Ge -0.72 2.18 2.18", "Ge 2.18 2.18 -0.72"]}, "Bader_charges_and_volumes_in_r²SCAN": "Se -0.55 e and 29.7 Å³", "elastic_dipole_eV": {"r²SCAN": [-4.9, -4.9, -4.9, 0.8, 0.8, 0.8], "HSE06": [-5.2, -5.2, -5.2, 0.9, 0.9, 0.9], "PBEsol": [-6.4, -6.4, -6.4, 1.1, 1.1, 1.1]}, "relaxation_volume_Å3": {"r²SCAN": -11.0, "HSE06": -11.5, "PBEsol": -15.1}, "relaxation_volume_with_the_Fermi_level_at_the_conduction_band_Å3": {"r²SCAN": -25.9, "HSE06": -27.7, "PBEsol": -29.3}}, "saddle": {"charge": -2, "net_spin_μB": 0, "structure_in_r²SCAN": {"point_group_within_0.04_Å": "1", "in_words": "One Se has 4 Ge at 2.56 to 2.70 Å, and lies on a site of Ge, which in the perfect crystal has 4 neighbours at a mean 2.46 Å. A site of Ge, which in the perfect crystal has 4 neighbours at a mean 2.46 Å, is empty, with 1 Ge at 1.51 Å and 3 Ge at 2.02 to 2.11 Å from its middle. The host's other largest moves are Ge by 0.96 Å, Ge by 0.45 Å, Ge by 0.39 Å and Ge by 0.37 Å.", "nearest_atoms_Å": ["Se 2.13 -0.72 0.71", "Ge -1.27 1.65 0.12", "Ge -0.92 -0.39 -1.89", "Ge -3.31 -0.45 0.53", "Ge -3.31 2.00 -1.90", "Ge 3.62 -2.19 2.18", "Ge 3.58 0.80 -0.80", "Ge 0.56 -2.12 -0.86", "Ge 0.43 0.94 2.01"]}, "Bader_charges_and_volumes_in_r²SCAN": "Se -0.61 e and 29.3 Å³", "elastic_dipole_eV": {"r²SCAN": [-6.6, -6.3, -5.8, -1.2, -3.0, -1.5], "HSE06": [-7.0, -6.7, -6.0, -1.0, -2.8, -1.4], "PBEsol": [-8.0, -7.3, -7.3, -0.8, -2.9, -1.1]}, "relaxation_volume_Å3": {"r²SCAN": -13.9, "HSE06": -14.6, "PBEsol": -17.8}, "relaxation_volume_with_the_Fermi_level_at_the_conduction_band_Å3": {"r²SCAN": -28.8, "HSE06": -30.8, "PBEsol": -31.9}}, "hop": {"largest_moves_between_its_ends": "Ge by (1.3, -1.2, -1.3) Å, Ge by (-1.3, -1.3, -1.2) Å and Ge by (-1.1, 1.2, -1.2) Å", "barrier_eV": {"r²SCAN": 1.29, "HSE06": 1.28, "PBEsol": 0.95}, "migration_dipole_eV": {"r²SCAN": [-1.7, -1.3, -0.8, -1.2, -3.0, -1.5], "HSE06": [-1.8, -1.6, -0.8, -1.0, -2.8, -1.4], "PBEsol": [-1.6, -0.9, -0.8, -0.8, -2.9, -1.1]}, "migration_volume_Å3": {"r²SCAN": -2.9, "HSE06": -3.1, "PBEsol": -2.6}, "slopes_of_the_barrier": {"meV_per_%_of_biaxial_strain": {"(0 0 1)": {"r²SCAN": 24, "HSE06": 28, "PBEsol": 18}, "(0 1 0)": {"r²SCAN": 16, "HSE06": 16, "PBEsol": 17}, "(1 0 0)": {"r²SCAN": 10, "HSE06": 11, "PBEsol": 4}}, "meV_per_%_of_strain_under_uniaxial_stress": {"[1 1 0]": {"r²SCAN": 27, "HSE06": 28, "PBEsol": 20}, "[1 -1 0]": {"r²SCAN": -3, "HSE06": -1, "PBEsol": -3}, "[1 0 -1]": {"r²SCAN": -22, "HSE06": -21, "PBEsol": -22}, "[0 1 1]": {"r²SCAN": 18, "HSE06": 16, "PBEsol": 11}, "[1 0 1]": {"r²SCAN": 38, "HSE06": 36, "PBEsol": 38}, "[0 1 -1]": {"r²SCAN": -8, "HSE06": -5, "PBEsol": -6}}}, "classical_rates_with_an_assumed_prefactor_of_1e13_per_s": {"at_400_°C": {"log10_of_hops_per_s": {"r²SCAN": 3.3, "HSE06": 3.4, "PBEsol": 5.9}, "factor_at_1_GPa_of_pressure": {"r²SCAN": 1.4, "HSE06": 1.4, "PBEsol": 1.3}, "range_of_the_methods_in_decades": 2.5}}}, "agreement_of_the_methods": "Each of the defect's volumes and slopes has 3 methods. Of the 12 that aren't close to zero, they agree on every sign, and their range is a median 19% of the largest size. With r²SCAN in a supercell of 440 sites with its own shape and k-point, the migration volume is -2.7 Å³ against -2.9, which differs by 1% of the host's volume per atom. Its dipole's components change by up to 0.4 eV and its principal values by 0.8, of at most 5.2. The barrier there is 1.28 eV against 1.29, a change of 1%.", "series_in_r²SCAN": {"hydrostatic_pressure": {"volume_change_%": [-1.5, 0.0, 1.5], "pressure_GPa": [1.12, 0.0, -1.04], "lowest_form": {"mean_distance_from_Se_to_its_3_nearest_Ge_Å": [2.522, 2.532, 2.543], "mean_distance_from_an_empty_site_of_Ge_to_its_neighbours_Å": [2.071, 2.102, 2.135]}, "saddle": {"mean_distance_from_Se_to_its_4_nearest_Ge_Å": [2.605, 2.618, 2.631], "mean_distance_from_an_empty_site_of_Ge_to_its_neighbours_Å": [1.904, 1.928, 1.952]}, "barrier_eV": [1.271, 1.291, 1.31]}, "biaxial_strain_on_(0 0 1)_unless_another_is_named": {"strain_%": [-2.0, -1.0, 0.0, 1.0, 2.0], "stress_GPa": [-3.03, -1.46, 0.0, 1.35, 2.52], "volume_change_per_unit_strain": 1.3, "lowest_form": {"mean_distance_from_Se_to_its_3_nearest_Ge_Å": [2.515, 2.523, 2.532, 2.542, 2.551], "mean_distance_from_an_empty_site_of_Ge_to_its_neighbours_Å": [2.051, 2.076, 2.102, 2.132, 2.165]}, "saddle": {"plane": ["(0 0 1)", "(0 0 1)", null, "(1 0 0)", "(1 0 0)"], "mean_distance_from_Se_to_its_4_nearest_Ge_Å": [2.602, 2.611, 2.618, 2.631, 2.642], "mean_distance_from_an_empty_site_of_Ge_to_its_neighbours_Å": [1.895, 1.911, 1.928, 1.949, 1.968]}, "barrier_eV": [1.233, 1.263, 1.291, 1.301, 1.316]}, "uniaxial_stress_along_[1 1 0]_unless_another_is_named": {"strain_%": [-1.0, 0.0, 1.0], "stress_GPa": [-1.42, 0.0, 1.34], "volume_change_per_unit_strain": 0.64, "lowest_form": {"direction": ["[1 -1 0]", null, "[1 1 0]"], "mean_distance_from_Se_to_its_3_nearest_Ge_Å": [2.526, 2.532, 2.534], "mean_distance_from_an_empty_site_of_Ge_to_its_neighbours_Å": [2.09, 2.102, 2.117]}, "saddle": {"direction": ["[1 0 1]", null, "[1 0 -1]"], "mean_distance_from_Se_to_its_4_nearest_Ge_Å": [2.61, 2.618, 2.626], "mean_distance_from_an_empty_site_of_Ge_to_its_neighbours_Å": [1.928, 1.928, 1.949]}, "barrier_eV": [1.264, 1.291, 1.276]}}, "run_times": ["r²SCAN relaxation and search for lower states of the perfect supercell, in the DFT code, 2 runs (256 to 440 atoms): 252 to 864 s each on 32 vCPUs (AMD EPYC).", "r²SCAN relaxation and search for lower states, in the DFT code, 2 runs (255 to 439 atoms): 554 to 1,348 s each on 32 vCPUs (Intel Xeon).", "r²SCAN relaxations and searches for lower states under strain of the perfect supercell, in the DFT code, 7 runs (256 atoms): 372 to 753 s each on 32 vCPUs (AMD EPYC).", "r²SCAN relaxations and searches for lower states under strain, in the DFT code (255 atoms): 2,834 s on 32 vCPUs (AMD EPYC).", "r²SCAN saddle search and search for lower states, in the DFT code, 2 runs (255 to 439 atoms): 1,330 to 3,108 s each on 32 vCPUs (Intel Xeon).", "r²SCAN saddle searches and searches for lower states under strain, in the DFT code (255 atoms): 3,193 s on 32 vCPUs (AMD EPYC).", "HSE06 relaxation and search for lower states of the perfect supercell, in the DFT code (256 atoms): 84 s on one H200.", "HSE06 relaxation and search for lower states, in the DFT code (255 atoms): 105 s on one H100.", "HSE06 saddle search and search for lower states, in the DFT code (255 atoms): 118 s on one H100.", "PBEsol relaxation and search for lower states of the perfect supercell, in the DFT code (256 atoms): 150 s on 32 vCPUs (AMD EPYC).", "PBEsol relaxation and search for lower states, in the DFT code (255 atoms): 948 s on 32 vCPUs (Intel Xeon).", "PBEsol saddle search and search for lower states, in the DFT code (255 atoms): 390 s on 32 vCPUs (Intel Xeon).", "r²SCAN relaxation and search for lower states, in the DFT code, in which at least one calculation stopped for want of memory (439 atoms): 3,354 s on 32 vCPUs (Intel Xeon).", "r²SCAN saddle search and search for lower states, in the DFT code, in which at least one calculation stopped for want of memory (439 atoms): 4,213 s on 32 vCPUs (Intel Xeon)."]}